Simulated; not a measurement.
{"formula": "K3Ba2UTe6", "space_group": "C2/m", "property": "refractive index and optical absorption", "method": {"name": "r²SCAN+rVV10 by independent particles, moved to HSE06's gap, without excitons, local fields, phonons or spin–orbit coupling", "program": "dft", "known_error": "We have no test on magnets, and in our tests on 54 other crystals with direct gaps over 1.2 eV, it missed the refractive index measured below the gap by 3% on average."}, "notes": ["Spin–orbit coupling, which is left out, splits a partly filled f shell, and may change the gap and this spectrum markedly.", "The onsets share the error of HSE06's gap. We have no test on such magnets, and in our tests on four magnetic dioxides of actinides HSE06 missed the measured gap by 0.3 eV on average.", "The remaining notes are on the crystal's structure and ground state.", "A partly filled 5f shell has several states in r²SCAN, and a calculation can end in one that is up to 0.1 eV per atom above the lowest, with another gap and another ranking of the magnetic orders.", "The ground state's moments on uranium are the spins alone, without the orbital moments that spin–orbit coupling brings. The real moments on uranium, and their order, may be quite different, or they may vanish.", "With moments on an open 5f shell, the gap in r²SCAN+rVV10 was typically one to two thirds of HSE06's in our tests, both without spin–orbit coupling, which may narrow them.", "r²SCAN+rVV10 can choose the wrong magnetic order, or give one to a crystal that really has none."], "caution": "Some of these results are doubtful; see the notes after them.", "structure": {"cell": {"a": 8.375, "b": 14.465, "c": 8.453, "beta": 109.53}, "sites": [["K", "2a", 0, 0, 0], ["K", "4g", 0, 0.3243, 0], ["Ba", "4h", 0, 0.1655, 0.5], ["U", "2d", 0, 0.5, 0.5], ["Te", "4i", 0.2837, 0, 0.7227], ["Te", "8j", 0.2216, 0.3521, 0.7221]], "relaxed_in": "r²SCAN+rVV10", "starting_structure": "a calculated one from the Alexandria database"}, "values": {"refractive_index_at_long_wavelengths": 2.47, "electronic_permittivity": 6.08, "refractive_index_at_589_nm": 2.5, "refractive_index_at_589_nm_by_polarisation": {"along b": 2.45, "at 33° from c": 2.41, "at 13° from a": 2.64}, "birefringence_at_long_wavelengths": 0.11, "birefringence_at_589_nm": 0.227, "abbe_number": null, "onset_of_direct_absorption_at_1_per_μm_eV": 1.44, "onset_above_band_gap_eV": 0.07, "onset_of_direct_absorption_at_10_per_μm_eV": 1.76, "direct_absorption_at_589_nm_per_μm": 11, "efficiency_of_an_ideal_solar_cell_0.5_μm_thick_by_direct_absorption_percent": 31.1}, "ground_state": {"method": "r²SCAN+rVV10", "program": "dft", "energy_above_hull_meV_per_atom": 13, "magnetic_order": "antiferromagnetic"}, "notes_on_the_results": {"notes": ["Every transition is moved up by 0.44 eV, which makes the least direct gap 1.39 eV, as in HSE06. That is also its band gap, to within 0.02 eV.", "The transition across r²SCAN+rVV10's least direct gap is weak: its Kane energy 2|p|²/m is 0.05 eV, as a mean over polarisations. That is summed over the 2 transitions within about 0.03 eV of the lowest. The first transition at that point whose mean Kane energy is 1 eV or more lies 2.02 eV higher.", "Some polarisation reaches 1 per μm at 1.41 eV, and at 1.50 eV all of them do, a spread of 0.10 eV. The first polarisation lies at 44° from c and the last along b, 90° apart.", "Up to 8 eV, the mean ε₂, smoothed by 0.1 eV, has peaks of 2.8 at 1.8 eV, 4.1 at 3.0 eV, 6.4 at 3.9 eV and 6.9 at 6.3 eV.", "Light of 589 nm lies above the direct gap, so the index there is the real part of a complex one, which we haven't tested and which can change fast with the wavelength. The mean index rises by 0.0351 from 656 to 486 nm, for an Abbe number of 42.6, which doesn't count, since the crystal absorbs at or near those wavelengths.", "Sunlight (AM1.5G) offers 33.8 mA/cm² above the band gap of 1.38 eV, of which a film 500 nm thick on a mirror, with no reflection at its front, absorbs 31.3. With only the radiative loss of a perfect absorber with that gap, a film's efficiency would be 31.1%.", "In a magnet one shift for all transitions is crude, and those within an ion's own shell, which colour many such crystals, are missing. With uranium, spin–orbit coupling could lower the edge by anything from almost nothing to about 1.2 eV, and no value from this spectrum is corrected for that. If p, d or f levels of uranium and Te form a band edge, spin–orbit coupling mixes them, which can brighten a weak or forbidden transition, though not one that parity forbids, and can shrink the spread between polarisations. r²SCAN+rVV10 misplaces the f levels of uranium, so the transitions from or to them are unreliable."]}, "run_times": {"this_property": ["HSE06 single point with band energies, 2 runs (24 atoms, 8 k-points, bands at 2 k-points, spin-polarised): 14 min each on 32 vCPUs (Intel Xeon).", "PBEsol+U single point, 2 runs (24 atoms, 3 k-points, spin-polarised): 32 to 85 s each on 4 vCPUs (Intel Xeon).", "PBEsol+U search for the lowest filling of the orbitals (24 atoms, 3 k-points, spin-polarised, light settings): 7.4 min on 4 vCPUs (Intel Xeon).", "r²SCAN+rVV10 single point with independent-particle optics, 2 runs (24 atoms, 48 k-points, spin-polarised): 83 s (1 k-point for the optics, 86 empty bands) and 90 min (204 empty bands, k·p interpolation between the k-points) on 16 vCPUs (AMD EPYC).", "Together these used 40 vCPU-hours."]}}